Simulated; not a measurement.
{"title": "First ligand exchange, on hydroxylated monoclinic ZrO₂(001), with 7.5 bridging OH per nm²: Zr(NMe₂)₄ binds at O–H and loses NMe₂ as HNMe₂", "sort": "first ligand exchange", "process": "Steps of this sort occur in a precursor's half-cycle of atomic layer deposition. These molecules and this surface are one of many combinations that were calculated for comparison, and need not be a working process.", "equation": "O–H* + Zr(NMe₂)₄ → O–Zr(NMe₂)₃* + HNMe₂", "notation": "A star marks what is bound to the surface. NMe₂ is dimethylamido.", "surface": "hydroxylated monoclinic ZrO₂(001), with 7.5 bridging OH per nm²", "molecules": ["Zr(NMe₂)₄, tetrakis(dimethylamido)zirconium (TDMAZ)", "HNMe₂, dimethylamine"], "series": [{"series": "on several surfaces: Zr(NMe₂)₄ binds at X–H and loses NMe₂ as HNMe₂", "what_changes": "the surface", "here": "hydroxylated monoclinic ZrO₂(001), with 7.5 bridging OH per nm²"}, {"series": "on hydroxylated monoclinic ZrO₂(001), with 7.5 bridging OH per nm²: M(NMe₂)₄ binds at O–H and loses NMe₂ as HNMe₂", "what_changes": "the central atom M", "here": "Zr"}, {"series": "on hydroxylated monoclinic ZrO₂(001), with 7.5 bridging OH per nm²: ZrL₄ binds at O–H and loses L as HL", "what_changes": "the ligand L", "here": "NMe₂"}, {"series": "on hydroxylated monoclinic ZrO₂(001), with 7.5 bridging OH per nm²: a precursor of Zr binds at O–H and loses NMe₂ as HNMe₂", "what_changes": "the rest of the precursor", "here": "Zr(NMe₂)₄"}, {"series": "on hydroxylated monoclinic ZrO₂(001), with 7.5 bridging OH per nm²: Zr(NMe₂)₄ loses one NMe₂ after another, the first as it arrives from the gas", "what_changes": "the number of ligands already lost", "here": 0}], "method": {"slab": "The slab was cut from the bulk crystal, with 4 trilayers, of which the lowest is held. Water was split on it, at places that were sought with the learned potential PET-MAD and ranked in r²SCAN+rVV10. Its back has the same ending, which is held too. The cell has r²SCAN+rVV10's own lattice constants. For this record DFT relaxed all but the 36 held atoms of the slab's 120 (Zr₃₂H₁₆O₇₂), in a periodic cell of 10.26 by 10.46 Å at 90° (1.07 nm²) that is 32.5 Å high.", "dft": "Plane-wave PAW DFT in our DFT code, with a cutoff of 540 eV (around which the plane waves fade out), the Γ point alone, Gaussian smearing of 0.01 eV and a dipole correction. Each gas is one molecule in a box, at the same cutoff. Structures were converged on r²SCAN+rVV10's own forces, to 0.03 eV/Å unless a doubt says otherwise, by our optimiser, in which a learned potential only chooses the next point. Each energy is then a single point with a search for lower electronic states, magnetic ones included. The values in HSE06-D3(BJ), rev-vdW-DF2, RPBE and ωB97M-V are such single points on r²SCAN+rVV10's structures, and not those methods' own minima or saddles. RPBE has no dispersion term, so can put a state that dispersion binds, as it does a large adsorbed molecule, far too high.", "search": "Paths were searched with the potential PET-MAD (PET-MAD-S 1.6, learned from r²SCAN without spin), with D3(BJ) added. From 28 choices of reacting atoms it relaxed 224 poses with the bonds half made, tried to climb from 33 of them to saddles, and drove the bonds from 20 other starts, and found 36 paths, repeats included. The choices were of these sorts: at an OH bonded to two Zr, with that group's own hydrogen; at an OH bonded to two Zr, with the proton of a neighbour, an OH bonded to two Zr; at an O atom bonded to two Zr, with the proton of a neighbour, an OH bonded to two Zr; at an OH bonded to two Zr, with that group's own hydrogen, from a start that also touches an OH bonded to two Zr; at an OH bonded to two Zr, with that group's own hydrogen, from a start that also touches an O atom bonded to two Zr. A second learned potential made 192 further searches for saddles and relaxed 200 poses of the adsorbed gas. One of the lowest paths was then tried in DFT. A lower path, or another reaction altogether, may exist. Any barrier between the gas and the path's start wasn't searched for in DFT.", "zero_point_terms": "They are harmonic, from the vibrations of 22 atoms at and around the reacting bonds, with all the others held. Each is for r²SCAN+rVV10's own states, and needn't suit a method whose value is between others. None is given for a value whose free molecule isn't wholly among those atoms."}, "known_errors": ["This sort of step missed our check against measurements. Against 4 measured apparent activation energies, of silanes with silica's OH and of water with Al–CH₃, with zero-point terms added, r²SCAN+rVV10 was off by 0.27 eV on average (31% of their mean size), and too low in 2. On the same structures the error was 0.26 eV (30%) in HSE06-D3(BJ), 0.28 eV (33%) in rev-vdW-DF2, 0.48 eV (56%) in RPBE. Of 5 differences over 0.3 eV between those cases, r²SCAN+rVV10 had the right sign in 3, and was off by 0.45 eV (55%) on average. One reference was measured in supercritical CO₂, and one is our slope through two measured rates. No barrier of a metal precursor, or on a nitride, was checked. As a rough test of energies, one molecule's ligand exchanges in r²SCAN+rVV10 released this share of a whole cycle's measured heat, which includes the film's condensation: 72% for Al₂O₃.", "In 97 random steps of this kind, searched with one potential, a second search with twice the tries found a path more than 0.1 eV lower, or one with no barrier, in 16, where barriers averaged 0.9 eV. Three slower ones hadn't ended, and neither search can find a mechanism that wasn't among its routes.", "On our structures, mostly of non-metals, VASP's single points repeated 133 of r²SCAN+rVV10's barriers to 0.008 eV on average (1% of their mean size), and 159 reaction energies to 0.012 eV (1%). A finer k-mesh moved such values by under 0.01 eV on average (under 1%), and by 0.17 eV at most.", "Energies are electronic ones, extrapolated to no smearing, with no zero-point, thermal or entropy terms and no spin–orbit coupling. They hold for this slab and coverage, and the slab's size wasn't varied for this case."], "doubts": ["Some of these results are doubtful; see the notes after them."], "reacting_bonds": {"site_and_mechanism": "at an OH bonded to two Zr, with the proton of a neighbour, an OH bonded to two Zr", "bonds_to_form": ["H110–N132", "Zr121–O114"], "bonds_to_break": ["O103–H110"], "bonds_free_to_break_or_stay": ["Zr121–N132"]}, "outcome": "No barrier was found along this path. DFT followed it downhill to the reacted state. It starts 0.50 eV below the reactants apart, with the gas's nearest atom 2.3 Å from one of the surface's. The gas can also stay whole, as the adsorbed complex, and the barrier from that is unknown. The path's largest rise is from the path's end to the products apart.", "values": [{"quantity": "barrier from the path's start to its end", "definition": "No saddle was found, in r²SCAN+rVV10. The other methods didn't test that.", "eV": {"r²SCAN+rVV10": 0.0}}, {"quantity": "largest rise, with further reactions", "definition": "Each method's own largest rise from one state to a later one, between the reactants and the products, among the states that it calculated, but for the adsorbed complex. In r²SCAN+rVV10 it's from the path's end to the products apart. It isn't that of the equation as written, since other bonds have changed too (in the surface after the step, O103–Zr121, O105–Zr121 and H119–N141 formed, and Zr121–N141 parted; in the path's end, H119–N141 formed).", "eV": {"r²SCAN+rVV10": 0.05, "HSE06-D3(BJ)": 0.02, "rev-vdW-DF2": 0.09, "RPBE": 0.0, "ωB97M-V": 0.01}, "agreement": "The slab's 4 methods with dispersion span 0.08 eV.", "zero_point_term_to_add_eV": {"r²SCAN+rVV10": -0.09}}, {"quantity": "adsorption energy", "definition": "The energy of the adsorbed complex less that of the reactants apart. It's negative where the gas binds, before it reacts. Only places near the reacting sites were searched.", "eV": {"r²SCAN+rVV10": -2.35, "HSE06-D3(BJ)": -2.49, "rev-vdW-DF2": -1.75, "RPBE": 1.6, "ωB97M-V": -2.67}, "agreement": "The slab's 4 methods with dispersion agree on the sign, and span 0.92 eV, or 39% of r²SCAN+rVV10's value. RPBE, without dispersion, has the opposite sign to r²SCAN+rVV10."}, {"quantity": "reaction energy, with further reactions", "definition": "The energy of the products apart less that of the reactants apart. It's negative where the step releases energy. The surface after was relaxed from this path's end, and may not be in its lowest form. It isn't that of the equation as written, since other bonds have changed too (in the surface after the step, O103–Zr121, O105–Zr121 and H119–N141 formed, and Zr121–N141 parted).", "eV": {"r²SCAN+rVV10": -2.84, "HSE06-D3(BJ)": -3.01, "rev-vdW-DF2": -2.47, "RPBE": -0.73, "ωB97M-V": -3.05}, "agreement": "The slab's 4 methods with dispersion agree on the sign, and span 0.58 eV, or 20% of r²SCAN+rVV10's value. RPBE, without dispersion, has the same sign as r²SCAN+rVV10."}, {"quantity": "reaction energy to the lowest product found", "definition": "The same equation's energy, to the lowest product of a separate search over sites and conformers, which a learned potential proposed and DFT relaxed. No path to that product was calculated. This case's series take this value. Its route or site, before it relaxed: at an OH bonded to two Zr, with that group's own hydrogen. In it O103 is bonded to Zr94, Zr121 and Zr99; Zr121 is bonded to N123, N150, O103, N141, O114 and O105.", "eV": {"r²SCAN+rVV10": -2.8, "HSE06-D3(BJ)": -2.97, "rev-vdW-DF2": -2.37, "RPBE": -0.33, "ωB97M-V": -3.05}, "agreement": "The slab's 4 methods with dispersion agree on the sign, and span 0.68 eV, or 24% of r²SCAN+rVV10's value. RPBE, without dispersion, has the same sign as r²SCAN+rVV10."}, {"quantity": "reaction energy before anything leaves, with further reactions", "definition": "The energy of the path's end less that of the reactants apart. It isn't that of the equation as written, since other bonds have changed too (in the path's end, H119–N141 formed).", "eV": {"r²SCAN+rVV10": -2.88, "HSE06-D3(BJ)": -3.03, "rev-vdW-DF2": -2.56, "RPBE": -0.26, "ωB97M-V": -3.05}, "agreement": "The slab's 4 methods with dispersion agree on the sign, and span 0.49 eV, or 17% of r²SCAN+rVV10's value. RPBE, without dispersion, has the same sign as r²SCAN+rVV10."}, {"quantity": "desorption energy of what leaves, with further reactions", "definition": "The energy of the products apart less that of the path's end. It includes the surface's relaxation afterwards, and no barrier to it was searched for. It isn't that of the equation as written, since other bonds have changed too (in the surface after the step, O103–Zr121, O105–Zr121 and H119–N141 formed, and Zr121–N141 parted; in the path's end, H119–N141 formed).", "eV": {"r²SCAN+rVV10": 0.05, "HSE06-D3(BJ)": 0.02, "rev-vdW-DF2": 0.09, "RPBE": -0.47, "ωB97M-V": 0.01}, "agreement": "The slab's 4 methods with dispersion agree on the sign, and span 0.08 eV. RPBE, without dispersion, has the opposite sign to r²SCAN+rVV10.", "zero_point_term_to_add_eV": {"r²SCAN+rVV10": -0.09}}], "states": {"about": "All of these are r²SCAN+rVV10's, unless a key names another method. An atom's number is its place in the cell, and a bonded neighbour is any atom within about 1.3 times the sum of the covalent radii, which at a saddle can be a mere contact. Energies count from the surface before the step, with any arriving gas far away. Stiff vibrations are the harmonic ones above 1300 cm⁻¹, of the atoms around the reacting bonds alone. A slab's gap and edges are those of the whole thin slab at its k-points, surface states and underside included, so they aren't the material's own. Where a molecule has no bound empty level, its LUMO is a state of its box. The dipole is the whole cell's, and is positive where its positive end is on top.", "in_order": [{"state": "the surface before the step", "is": "a minimum", "lengths_Å": {"O103–H110": 0.97}, "stiff_vibrations_per_cm": [3577, 3840, 3842], "bonded_neighbours_Å": {"O103": "H110 0.97, Zr99 2.17, Zr94 2.20", "H110": "O103 0.97", "O114": "H117 0.96, Zr97 2.16, Zr94 2.22"}, "bader_charges_e": {"O103": -1.32, "H110": 0.62, "O114": -1.28}, "gap_eV": {"r²SCAN+rVV10": 4.4, "HSE06-D3(BJ)": 5.53}, "band_edges_from_the_vacuum_eV": {"r²SCAN+rVV10": {"highest_filled": -7.1, "lowest_empty": -2.69}, "HSE06-D3(BJ)": {"highest_filled": -7.85, "lowest_empty": -2.32}}, "dipole_e_Å": -0.02}, {"state": "the arriving gas", "is": "a molecule of ZrC₈H₂₄N₄", "lengths_Å": {"Zr121–N132": 2.06}, "bonded_neighbours_Å": {"Zr121": "N150 2.06, N132 2.06, N141 2.06, N123 2.06", "N132": "C131 1.44, C133 1.45, Zr121 2.06"}, "bader_charges_e": {"Zr121": 2.36, "N132": -1.26}, "homo_lumo_gap_eV": {"r²SCAN+rVV10": 4.14, "HSE06-D3(BJ)": 4.75}}, {"state": "the adsorbed complex", "is": "a minimum off the path, the lowest that was found with the gas whole, which may lie at another site", "energy_eV": -2.35, "lengths_Å": {"Zr121–N132": 2.32, "Zr121–O105": 2.19, "N132–Zr97": 2.39}, "bonded_neighbours_Å": {"Zr97": "O92 2.04, O105 2.11, O102 2.11, O86 2.14, O114 2.27, O81 2.29, N132 2.39", "O105": "Zr97 2.11, Zr93 2.12, Zr121 2.19", "Zr121": "N150 2.06, N123 2.08, N132 2.32, N141 2.38, O105 2.19, O114 2.40", "N132": "C133 1.47, C131 1.47, Zr121 2.32, Zr97 2.39"}, "bader_charges_e": {"Zr97": 2.66, "O105": -1.33, "Zr121": 2.49, "N132": -1.24, "sum over the atoms from the gas": 0.12}, "gap_eV": {"r²SCAN+rVV10": 2.69, "HSE06-D3(BJ)": 3.66}, "dipole_e_Å": 0.31, "other_bonds_since_the_reactants": "Zr97–N132, Zr99–N141 and O105–Zr121 formed"}, {"state": "the path's start", "is": "no minimum, but the point from which DFT's free relaxation began, as the potential's search placed it", "energy_eV": -0.5, "lengths_Å": {"H110–N132": 4.0, "Zr121–O114": 5.04, "O103–H110": 0.97, "Zr121–N132": 2.06}}, {"state": "the path's end", "is": "a minimum", "energy_eV": -2.88, "lengths_Å": {"H110–N132": 1.04, "Zr121–O114": 2.24, "O103–H110": 1.69, "Zr121–N132": 2.37}, "bonded_neighbours_Å": {"O103": "Zr94 2.00, Zr99 2.10", "H110": "N132 1.04", "O114": "H117 0.96, Zr97 2.13, Zr121 2.24", "Zr121": "N123 2.07, N150 2.09, N132 2.37, N141 2.39, O105 2.13, O114 2.24", "N132": "H110 1.04, C133 1.47, C131 1.47, Zr121 2.37"}, "bader_charges_e": {"O103": -1.32, "H110": 0.47, "O114": -1.28, "Zr121": 2.52, "N132": -1.17}, "gap_eV": {"r²SCAN+rVV10": 3.1, "HSE06-D3(BJ)": 4.05}, "dipole_e_Å": 0.59, "other_bonds_since_the_reactants": "O105–Zr121 and H119–N141 formed, and Zr94–O114 and O113–H119 parted"}, {"state": "the surface after the step", "is": "a minimum", "lengths_Å": {"Zr121–O114": 2.25}, "stiff_vibrations_per_cm": [1470, 3262, 3799], "bonded_neighbours_Å": {"O103": "Zr121 2.08, Zr94 2.12, Zr99 2.21", "O114": "H117 0.96, Zr97 2.20, Zr121 2.25, Zr94 2.42", "Zr121": "O105 2.08, O103 2.08, O114 2.25, N150 2.08, N123 2.12, N141 2.54"}, "bader_charges_e": {"O103": -1.35, "O114": -1.32, "Zr121": 2.56}, "gap_eV": {"r²SCAN+rVV10": 2.98, "HSE06-D3(BJ)": 3.95}, "band_edges_from_the_vacuum_eV": {"r²SCAN+rVV10": {"highest_filled": -4.74, "lowest_empty": -1.76}, "HSE06-D3(BJ)": {"highest_filled": -5.34, "lowest_empty": -1.39}}, "dipole_e_Å": 0.54, "other_bonds_since_the_reactants": "O103–Zr121, O105–Zr121 and H119–N141 formed, and O113–H119 and Zr121–N141 parted"}, {"state": "the leaving gas", "is": "a molecule of C₂H₇N", "lengths_Å": {"H110–N132": 1.01}, "bonded_neighbours_Å": {"H110": "N132 1.01", "N132": "H110 1.01, C131 1.45, C133 1.45"}, "bader_charges_e": {"H110": 0.34, "N132": -1.03}, "homo_lumo_gap_eV": {"r²SCAN+rVV10": 5.15, "HSE06-D3(BJ)": 5.61}}]}, "structures": {"about": "Positions in Å of the reacting groups and the atoms that hold them, with the vacuum along +z. The slab is periodic in its plane, so two bonded atoms may be printed a cell apart. The minima and saddles are r²SCAN+rVV10's.", "the path's start": "Zr94 1.72 2.78 15.62; Zr97 3.81 5.45 15.87; Zr99 -1.32 5.46 15.87; O103 0.50 4.41 16.44; O105 2.49 6.57 16.80; H110 1.12 4.95 16.97; O114 2.95 3.90 17.10; H117 3.47 3.27 17.60; H119 3.51 8.49 17.54; Zr121 2.69 4.64 22.08; C122 1.29 5.17 24.65; N123 2.22 4.24 24.05; C124 2.58 3.17 24.95; H125 0.36 4.68 24.97; H126 1.72 5.66 25.54; H127 1.01 5.96 23.94; H128 3.07 3.56 25.86; H129 3.28 2.48 24.47; H130 1.70 2.60 25.27; C131 0.68 6.07 20.06; N132 0.99 5.00 20.97; C133 -0.15 4.14 21.21; H134 -0.14 6.71 20.44; H135 1.55 6.71 19.90; H136 0.35 5.69 19.08; H137 0.10 3.35 21.92; H138 -0.49 3.65 20.28; H139 -1.01 4.69 21.62; C140 4.27 7.23 23.06; N141 3.90 6.30 22.01; C142 4.64 6.54 20.79; H143 3.69 7.03 23.97; H144 4.08 8.27 22.76; H145 5.33 7.15 23.32; H146 4.34 5.82 20.02; H147 4.45 7.55 20.39; H148 5.72 6.44 20.93; C149 4.98 2.83 21.94; N150 3.71 3.04 21.28; C151 3.51 2.14 20.17; H152 5.12 3.56 22.75; H153 5.06 1.83 22.39; H154 5.83 2.95 21.25; H155 2.56 2.34 19.68; H156 4.31 2.24 19.42; H157 3.52 1.09 20.49", "the path's end": "Zr94 1.57 2.80 15.55; Zr97 3.83 5.50 15.92; Zr99 -1.17 5.38 15.82; O103 0.56 4.33 16.35; O105 2.47 6.68 16.99; H110 0.80 4.64 18.00; O114 3.57 4.67 17.86; H117 4.21 3.99 18.08; H119 4.21 8.32 17.92; Zr121 2.68 6.32 19.08; C122 0.94 8.72 19.72; N123 1.52 7.53 20.31; C124 1.05 7.34 21.66; H125 -0.16 8.64 19.63; H126 1.14 9.61 20.32; H127 1.35 8.90 18.72; H128 1.42 8.13 22.33; H129 1.37 6.38 22.06; H130 -0.05 7.38 21.71; C131 -0.45 5.39 19.41; N132 0.85 4.82 19.02; C133 1.05 3.51 19.65; H134 -0.47 5.57 20.48; H135 -0.61 6.34 18.90; H136 -1.27 4.72 19.14; H137 1.90 3.01 19.18; H138 0.17 2.87 19.51; H139 1.24 3.62 20.71; C140 4.30 9.22 19.70; N141 4.37 8.00 18.89; C142 5.70 7.39 19.00; H143 3.38 9.76 19.47; H144 5.16 9.87 19.48; H145 4.32 8.97 20.76; H146 5.78 6.49 18.39; H147 6.48 8.09 18.67; H148 5.89 7.11 20.04; C149 4.07 6.11 21.81; N150 3.72 5.36 20.61; C151 4.40 4.08 20.66; H152 3.65 7.11 21.78; H153 3.71 5.61 22.72; H154 5.17 6.21 21.91; H155 4.01 3.38 19.92; H156 5.49 4.18 20.49; H157 4.28 3.60 21.64"}, "notes_on_the_results": {"doubts": ["What leaves is still bonded at the path's end (Zr121–N132), yet its leaving costs little or nothing. The surface's rearrangement afterwards probably hides that cost, so the desorption energy and the largest rise may be far too low.", "By the path's end, H119–N141 formed, and O113–H119 parted too. The equation doesn't show that, and the energies include it.", "By the surface after the step, O103–Zr121 and O105–Zr121 formed, and Zr121–N141 parted too. The equation doesn't show that, and the energies include it.", "In the adsorbed complex the molecule comes within 2.2 Å of its periodic image, so the values are those of a crowded layer."]}, "run_times": ["search for the step's paths with the learned potential PET-MAD and D3(BJ) (157 atoms): 7,121 s on 16 vCPUs (AMD EPYC).", "first guesses at the step's saddles with the learned potential PET-MAD and D3(BJ) (157 atoms): 1,144 s on 16 vCPUs (AMD EPYC).", "searches for saddles and their ends with a learned potential, and not DFT, 3 runs (157 atoms): 29 to 294 s each on one shared H100.", "turning groups about their bonds, with no energies: 4 s on 4 vCPUs (AMD EPYC).", "relaxations with a learned potential, and not DFT, 2 runs (147 to 157 atoms): 59 to 77 s each on one shared H100.", "checks of the proposed structures with the learned potential PET-MAD and D3(BJ), 2 runs (157 atoms): 90 to 680 s each on 8 vCPUs (AMD EPYC, Intel Xeon).", "r²SCAN+rVV10 relaxation in our DFT code, with the learned potential PET-MAD choosing the steps, 10 runs (120 to 157 atoms): 61 to 502 s each on 16 vCPUs (AMD EPYC, Intel Xeon).", "r²SCAN+rVV10 single point in our DFT code, with a search for lower electronic states, 12 runs (120 to 157 atoms): 86 to 284 s each on 16 vCPUs (AMD EPYC, Intel Xeon).", "r²SCAN+rVV10 relaxation of a molecule in our DFT code, with the learned potential PET-MAD choosing the steps (37 atoms): 56 s on 16 vCPUs (AMD EPYC).", "r²SCAN+rVV10 single point of a molecule in our DFT code, with a search for lower electronic states (37 atoms): 48 s on 16 vCPUs (AMD EPYC).", "r²SCAN+rVV10 search for saddles and their ends in our DFT code, with the learned potential PET-MAD choosing the steps (157 atoms): 402 s on 16 vCPUs (AMD EPYC).", "search for the lowest product with the learned potential PET-MAD and D3(BJ) (157 atoms): 1,501 s on 16 vCPUs (AMD EPYC).", "relaxations with the learned potential PET-MAD and D3(BJ) (147 atoms): 350 s on 16 vCPUs (Intel Xeon).", "r²SCAN+rVV10 relaxation of a molecule in our DFT code, with the learned potential PET-MAD choosing the steps, 2 runs (10 atoms): 21 to 60 s each on 8 vCPUs (AMD EPYC, Intel Xeon).", "r²SCAN+rVV10 single point of a molecule in our DFT code, with a search for lower electronic states, 2 runs (10 atoms): 19 to 28 s each on 8 vCPUs (AMD EPYC).", "rev-vdW-DF2 single point in our DFT code, with a search for lower electronic states, 2 runs (120 to 147 atoms): 56 to 59 s each on 16 vCPUs (AMD EPYC).", "RPBE single point in our DFT code, with a search for lower electronic states, 2 runs (120 to 147 atoms): 43 to 53 s each on 16 vCPUs (AMD EPYC).", "HSE06-D3(BJ) single point in our DFT code, with a search for lower electronic states (147 atoms): 26 s on one H100.", "ωB97M-V single point in our DFT code, with a search for lower electronic states (147 atoms): 45 s on one H100.", "rev-vdW-DF2 single point of a molecule in our DFT code, with a search for lower electronic states (37 atoms): 21 s on 16 vCPUs (AMD EPYC).", "RPBE single point of a molecule in our DFT code, with a search for lower electronic states (37 atoms): 14 s on 16 vCPUs (AMD EPYC).", "HSE06-D3(BJ) single point of a molecule in our DFT code, with a search for lower electronic states (37 atoms): 14 s on one H200.", "ωB97M-V single point of a molecule in our DFT code, with a search for lower electronic states (37 atoms): 23 s on one H200.", "rev-vdW-DF2 single point of a molecule in our DFT code, with a search for lower electronic states (10 atoms): 15 s on 8 vCPUs (AMD EPYC).", "RPBE single point of a molecule in our DFT code, with a search for lower electronic states (10 atoms): 8 s on 8 vCPUs (AMD EPYC).", "HSE06-D3(BJ) single point of a molecule in our DFT code, with a search for lower electronic states (10 atoms): 19 s on 8 vCPUs (AMD EPYC).", "ωB97M-V single point of a molecule in our DFT code, with a search for lower electronic states (10 atoms): 45 s on 8 vCPUs (AMD EPYC).", "HSE06-D3(BJ) single point in our DFT code, with a search for lower electronic states (120 atoms): 18 s on one H200.", "ωB97M-V single point in our DFT code, with a search for lower electronic states (120 atoms): 41 s on one H200.", "rev-vdW-DF2 single points on 3 structures in our DFT code, with a search for lower electronic states (157 atoms): 287 s on 16 vCPUs (AMD EPYC 9755).", "RPBE single points on 3 structures in our DFT code, with a search for lower electronic states (157 atoms): 209 s on 16 vCPUs (AMD EPYC).", "HSE06-D3(BJ) single points on 3 structures in our DFT code, with a search for lower electronic states (157 atoms): 71 s on one H100.", "ωB97M-V single points on 3 structures in our DFT code, with a search for lower electronic states (157 atoms): 132 s on one H100.", "r²SCAN+rVV10 force constants by finite differences in our DFT code, 5 runs (37 to 157 atoms): 440 to 1,459 s each on 16 vCPUs (AMD EPYC, Intel Xeon).", "r²SCAN+rVV10 force constants by finite differences in our DFT code (10 atoms): 179 s on 8 vCPUs (AMD EPYC)."]}